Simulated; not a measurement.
{"property": "core-level binding energies and their shifts (XPS)", "molecule": "Hguan", "molecule_name": "N,N'-diisopropyl-N'',N''-dimethylguanidine", "structure_from": "One conformer of a single free molecule, which r²SCAN+rVV10 in our DFT code relaxed from the learned potential OrbMol's. Some such vapours are largely dimers, and some of these compounds may never have been made.", "definition": "A binding energy is the energy that takes one electron out of that atom's core shell, with the other electrons relaxed and the nuclei held, as in the main line of an X-ray photoelectron spectrum (XPS). It counts from the vacuum level. A shift is this line less the other, so that a positive one is a higher binding energy. Its initial-state part is the change in the depth of the shell's Kohn–Sham level without a hole, and its final-state part is the rest, which is negative where the hole is better screened. Satellites, multiplets and vibrations are left out.", "method": "Plane-wave PAW DFT in VASP 6.6.1, in r²SCAN, HSE06, RPBE and PBEsol, all on that one structure, with a cutoff of 450 eV, real-space projectors, Gaussian smearing of 0.05 eV and a cube 18 Å wide, with the Coulomb kernel cut off. The PAW files are C, N_GW and H. Each energy is the difference of two self-consistent total energies, with and without the hole (ΔSCF). The hole is spherical and has no spin, and the rest of the core is frozen. The runs have no spin. The electron leaves the molecule. With a hole the bands' fillings are held, with few or no empty bands, so VASP's warnings of too few bands and of their order are expected. The energy is minimised until a step gains under 3 meV, or for at most 40 steps (twice, if those still gain over 30), in PBEsol from the ground state's orbitals, and then in each other functional from the last one's. That aims at the state which grows out of the ground state, though where the hole pulls an empty level down, electrons can drift into it. Charges are Bader's, from critic2, and count the hole's own. They're only a rough guide to a shift, since a hole makes its atom's basin swell, and the border between two atoms of one element moves easily.", "scale": "The calculation gives only differences, so each functional is made to match one measured line of each element, which no shift depends on: C 1s at 290.84 eV in CH4 gas (as given by Wang and Chong, 2025); N 1s at 405.52 eV in NH3 gas (as given by Jana and Herbert, 2023).", "known_errors": "Our lab check was on free molecules. r²SCAN missed 90 measured shifts between two gases or two atoms of one by 0.14 eV on average, or 7% of their mean size (HSE06 by 0.16 eV, RPBE by 0.21 eV and PBEsol by 0.17 eV), and by 0.8 at most, and had the right sign in 86 of the 86 of 0.2 eV or more. That met our own marks. On the molecules by which we chose the PAW files, r²SCAN's shifts differed on average from those of all-electron PySCF, whose whole core relaxes, by 0.05 eV for C (1%; 10 molecules; 0.03 eV in the final-state part alone) and 0.04 eV for N (1%; 8 molecules; 0.02 eV in the final-state part alone). A line also depends on its structure: bonds 0.02 Å shorter moved one molecule's Hf 4f by 0.22 eV.", "lines": [{"line": "C 1s", "atom": "C1", "which_is": "C bonded to 3 H and C", "atoms_like_it_with_itself": 2, "bond_lengths_ang": {"H": [1.09, 1.09, 1.09], "C": [1.52]}, "binding_energy_eV": {"r²SCAN": 289.89, "HSE06": 289.91, "RPBE": 289.85, "PBEsol": 289.92}, "shifts": [{"from": "free CH4's C bonded to 4 H", "eV": {"r²SCAN": -0.95, "HSE06": -0.93, "RPBE": -0.99, "PBEsol": -0.92}, "initial-state_part_in_r²SCAN_eV": -0.15, "final-state_part_in_r²SCAN_eV": -0.8}], "in_r²SCAN": {"bader_charge_without_and_with_the_hole_e": [0.01, -1.08], "range_of_the_like_atoms'_initial-state_shifts_from_this_one_eV": [0.0, 0.19]}}, {"line": "C 1s", "atom": "C2", "which_is": "C bonded to H, N and 2 C", "atoms_like_it_with_itself": 1, "bond_lengths_ang": {"H": [1.11], "N": [1.45], "C": [1.52, 1.53]}, "binding_energy_eV": {"r²SCAN": 290.84, "HSE06": 290.9, "RPBE": 290.76, "PBEsol": 290.93}, "shifts": [{"from": "free CH4's C bonded to 4 H", "eV": {"r²SCAN": 0.0, "HSE06": 0.06, "RPBE": -0.08, "PBEsol": 0.09}, "initial-state_part_in_r²SCAN_eV": 1.18, "final-state_part_in_r²SCAN_eV": -1.18}], "in_r²SCAN": {"bader_charge_without_and_with_the_hole_e": [0.47, -0.7]}}, {"line": "N 1s", "atom": "N3", "which_is": "N bonded to 2 C", "atoms_like_it_with_itself": 1, "bond_lengths_ang": {"C": [1.28, 1.45]}, "binding_energy_eV": {"r²SCAN": 402.65, "HSE06": 402.71, "RPBE": 402.56, "PBEsol": 402.79}, "shifts": [{"from": "free NH3's N bonded to 3 H", "eV": {"r²SCAN": -2.87, "HSE06": -2.81, "RPBE": -2.96, "PBEsol": -2.73}, "initial-state_part_in_r²SCAN_eV": -0.75, "final-state_part_in_r²SCAN_eV": -2.12}], "in_r²SCAN": {"bader_charge_without_and_with_the_hole_e": [-1.3, -1.18]}}, {"line": "C 1s", "atom": "C4", "which_is": "C bonded to 3 N", "atoms_like_it_with_itself": 1, "bond_lengths_ang": {"N": [1.28, 1.39, 1.4]}, "binding_energy_eV": {"r²SCAN": 292.26, "HSE06": 292.46, "RPBE": 292.02, "PBEsol": 292.22}, "shifts": [{"from": "free CH4's C bonded to 4 H", "eV": {"r²SCAN": 1.42, "HSE06": 1.61, "RPBE": 1.18, "PBEsol": 1.38}, "initial-state_part_in_r²SCAN_eV": 2.7, "final-state_part_in_r²SCAN_eV": -1.28}], "in_r²SCAN": {"bader_charge_without_and_with_the_hole_e": [1.65, 0.13]}}, {"line": "N 1s", "atom": "N5", "which_is": "N bonded to H and 2 C", "atoms_like_it_with_itself": 1, "bond_lengths_ang": {"H": [1.01], "C": [1.4, 1.47]}, "binding_energy_eV": {"r²SCAN": 404.61, "HSE06": 404.66, "RPBE": 404.51, "PBEsol": 404.69}, "shifts": [{"from": "free NH3's N bonded to 3 H", "eV": {"r²SCAN": -0.91, "HSE06": -0.86, "RPBE": -1.01, "PBEsol": -0.83}, "initial-state_part_in_r²SCAN_eV": 0.75, "final-state_part_in_r²SCAN_eV": -1.66}], "in_r²SCAN": {"bader_charge_without_and_with_the_hole_e": [-1.23, -1.18]}}, {"line": "C 1s", "atom": "C6", "which_is": "C bonded to H, N and 2 C", "atoms_like_it_with_itself": 1, "bond_lengths_ang": {"H": [1.09], "N": [1.47], "C": [1.52, 1.53]}, "binding_energy_eV": {"r²SCAN": 291.47, "HSE06": 291.53, "RPBE": 291.37, "PBEsol": 291.52}, "shifts": [{"from": "free CH4's C bonded to 4 H", "eV": {"r²SCAN": 0.63, "HSE06": 0.69, "RPBE": 0.53, "PBEsol": 0.68}, "initial-state_part_in_r²SCAN_eV": 1.74, "final-state_part_in_r²SCAN_eV": -1.11}], "in_r²SCAN": {"bader_charge_without_and_with_the_hole_e": [0.39, -0.74]}}, {"line": "C 1s", "atom": "C7", "which_is": "C bonded to 3 H and C", "atoms_like_it_with_itself": 2, "bond_lengths_ang": {"H": [1.09, 1.09, 1.09], "C": [1.53]}, "binding_energy_eV": {"r²SCAN": 290.35, "HSE06": 290.37, "RPBE": 290.3, "PBEsol": 290.37}, "shifts": [{"from": "free CH4's C bonded to 4 H", "eV": {"r²SCAN": -0.49, "HSE06": -0.47, "RPBE": -0.54, "PBEsol": -0.47}, "initial-state_part_in_r²SCAN_eV": 0.33, "final-state_part_in_r²SCAN_eV": -0.82}], "in_r²SCAN": {"bader_charge_without_and_with_the_hole_e": [-0.02, -1.08], "range_of_the_like_atoms'_initial-state_shifts_from_this_one_eV": [0.0, 0.17]}}, {"line": "N 1s", "atom": "N8", "which_is": "N bonded to 3 C", "atoms_like_it_with_itself": 1, "bond_lengths_ang": {"C": [1.39, 1.45, 1.46]}, "binding_energy_eV": {"r²SCAN": 404.71, "HSE06": 404.73, "RPBE": 404.63, "PBEsol": 404.84}, "shifts": [{"from": "free NH3's N bonded to 3 H", "eV": {"r²SCAN": -0.81, "HSE06": -0.79, "RPBE": -0.89, "PBEsol": -0.68}, "initial-state_part_in_r²SCAN_eV": 0.89, "final-state_part_in_r²SCAN_eV": -1.7}], "in_r²SCAN": {"bader_charge_without_and_with_the_hole_e": [-1.23, -1.17]}}, {"line": "C 1s", "atom": "C9", "which_is": "C bonded to 3 H and N", "atoms_like_it_with_itself": 2, "bond_lengths_ang": {"H": [1.09, 1.09, 1.1], "N": [1.45]}, "binding_energy_eV": {"r²SCAN": 291.0, "HSE06": 291.01, "RPBE": 290.93, "PBEsol": 290.99}, "shifts": [{"from": "free CH4's C bonded to 4 H", "eV": {"r²SCAN": 0.16, "HSE06": 0.17, "RPBE": 0.09, "PBEsol": 0.15}, "initial-state_part_in_r²SCAN_eV": 0.86, "final-state_part_in_r²SCAN_eV": -0.7}], "in_r²SCAN": {"bader_charge_without_and_with_the_hole_e": [0.41, -0.76], "range_of_the_like_atoms'_initial-state_shifts_from_this_one_eV": [0.0, 0.32]}}], "agreement_of_the_functionals": {"shifts_whose_sign_they_agree_on": 7, "shifts_whose_sign_they_disagree_on": 0, "other_shifts_within_0.1_eV_of_zero_in_one_or_more": 2, "their_mean_span": "0.18 eV, or 20% of the shifts' mean size"}, "structure": {"about": "In Å. The atoms with lines are numbered.", "atoms": ["C1 0.00 0.00 0.00", "C2 -0.86 -0.21 -1.24", "N3 -1.55 1.03 -1.54", "C4 -2.71 1.00 -2.08", "N5 -3.36 -0.12 -2.60", "C6 -4.75 -0.41 -2.19", "C7 -4.85 -0.62 -0.68", "N8 -3.45 2.18 -2.20", "C9 -2.89 3.35 -1.54", "C 0.01 -0.63 -2.43", "C -5.23 -1.62 -2.97", "C -4.03 2.49 -3.49", "H 0.72 0.16 -2.66", "H 0.56 -1.55 -2.21", "H -0.60 -0.80 -3.33", "H -1.57 -1.03 -1.02", "H 0.54 -0.91 0.26", "H -0.62 0.29 0.85", "H 0.72 0.80 -0.18", "H -2.78 -0.94 -2.53", "H -5.36 0.46 -2.46", "H -5.89 -0.78 -0.38", "H -4.28 -1.50 -0.38", "H -4.47 0.24 -0.14", "H -5.17 -1.43 -4.05", "H -4.62 -2.49 -2.74", "H -6.26 -1.86 -2.71", "H -4.91 3.12 -3.36", "H -3.32 3.04 -4.13", "H -4.32 1.58 -4.01", "H -2.58 3.09 -0.53", "H -3.65 4.12 -1.51", "H -2.00 3.73 -2.07"]}, "run_times": ["the ground state of a molecule in VASP, in PBEsol and then RPBE and then r²SCAN and then HSE06 (33 atoms): 307 s on 16 vCPUs (AMD EPYC).", "a core hole of a molecule in VASP, in PBEsol and then RPBE and then r²SCAN and then HSE06, 9 runs (33 atoms): 213 to 380 s each on 16 vCPUs (AMD EPYC, Intel Xeon)."]}